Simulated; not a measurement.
{"film": "amorphous CaMgSi₂O₆", "guest": "Ba", "charge": "+2", "method": "Plane-wave PAW DFT in our DFT code, at Γ, in fixed periodic cells with one added atom of the guest. Many starts were proposed by a learned potential, and r²SCAN found every structure here, with a cutoff of 330 eV, coarse grids and a held total spin. Energies are single points at those structures, with a free spin and the program's search for lower electronic states, in r²SCAN, r²SCAN+rVV10 and PBEsol at 570 eV, and in HSE06 and DD-PBE0 at 510 eV. (The cutoffs are smooth, and the program's warnings quote their upper ends, 10% higher.) Another method may prefer another site, spin or path than r²SCAN's. DD-PBE0 is PBE0 with 1/ε∞ of exact exchange, here 0.38. A full shell with a wide gap was tested for a magnetic state only in r²SCAN. There is no spin–orbit coupling, and no thermal or zero-point term. A cell's highest filled and lowest empty Kohn–Sham levels are given where they lie at the guest, shifted for its images, which can put them outside the gap.", "cells": "The film is modelled by 6 periodic cells, with no surface, which were chosen from 8 for a low energy, a wide gap and few dangling bonds. First the learned potential PET-MAD-S 1.6 quenched them from the melt at a median rate of about 70 K/ps, with springs to keep hot anions from pairing. r²SCAN, in an earlier build of our DFT code, then aged each by keeping whichever of over 100 local disturbances lowered it, and r²SCAN+rVV10 relaxed it to zero stress. This record uses 2 of them.", "check_against_measurements": "This film and charge haven't been checked. In the method's main check, which it missed, singly charged ions' barriers in SiO₂ and As₂Se₃ were about a quarter too low. Six looser comparisons were from 56% too low to 31% too high, and four disputed or doubtful measurements were missed by factors of 2 to 9.", "known_errors": "Cells' barriers scatter by a median 21% of their mean. A missed chain leaves a barrier too high, and a missed site too low. Searched twice as hard from another seed, 11 barriers under 2.8 eV moved by a mean of 7% (37% at worst). Higher ones are usually too high: 11 moved by a mean of 12% (39% at worst), mostly downwards. The RPA, at r²SCAN's structures, differed from 113 full shells' barriers by a mean of 4%, and VASP's r²SCAN from 14 barriers by 1%. In cells four times as large, 9 barriers at charge +1 moved by a mean of 1.4%, and 3 other saddles weren't found again. Real films have rarer and deeper traps, and other defects, than a few small cells do.", "film_alone": {"atoms_in_a_cell": {"Ca": 11, "Mg": 11, "O": 66, "Si": 22}, "density_g_per_cm3": 2.88, "r²SCAN_permittivity_at_Γ_as_a_median_of_three_cells": {"static": 7.91, "optical": 2.63}, "gap_at_Γ_eV": {"r²SCAN": 4.8, "r²SCAN+rVV10": 4.7, "PBEsol": 4.13, "HSE06": 5.9, "DD-PBE0": 7.95}}, "definitions": "A cell's barrier is the highest top on the lowest chain of hops found that takes the guest from its lowest site to a site at least 10 Å away, and counts from the lowest site. The search, in r²SCAN, pulled the guest from the low sites in many directions, ran elastic bands between some of them, converged the saddles that mattered, and relaxed to both sides of each. The other methods were run only at the first site and r²SCAN's one or two highest tops, so they can miss their own highest. It's that atom's own barrier, with no field and no other defect. The charge is the whole cell's, and the barrier has no correction for its images. The film's strain energy is that of its atoms as they stand, with the guest taken away, over the untouched film. Its lasting change compares the last site with the first, each emptied and relaxed. Two of the film's atoms count as bonded up to 0.33 Å over their covalent radii's sum, unless both are Si, Ge, B or P and they share two or more N, O or C neighbours. A bond is listed as broken or made only if their distance also changes by over 0.5 Å, and a metal's contacts with metals, Si or Ge aren't listed.", "this_charge's_mean_energy_over_the_stablest_at_mid-gap_eV": {"r²SCAN": 0.0, "HSE06": 0.0}, "mean_barrier_eV": {"r²SCAN": 3.91, "r²SCAN+rVV10": 3.93, "PBEsol": 3.59, "HSE06": 3.83, "DD-PBE0": 3.82}, "methods_spread_percent_of_r²SCAN's": 9, "methods_agree_on_the_cells'_order": true, "rates": {"about": "log₁₀ of the rate a second of such a move, from each method's mean barrier, with an assumed prefactor of 10¹³ a second, no field, and the film and the charge unchanged. An error of 0.2 eV is 1.5 powers of ten at 400 °C.", "100 °C": {"r²SCAN": -39.8, "r²SCAN+rVV10": -40.1, "PBEsol": -35.5, "HSE06": -38.7, "DD-PBE0": -38.6, "r²SCAN's_slowest_and_fastest_cells": [-48.2, -31.5]}, "400 °C": {"r²SCAN": -16.3, "r²SCAN+rVV10": -16.4, "PBEsol": -13.9, "HSE06": -15.7, "DD-PBE0": -15.6, "r²SCAN's_slowest_and_fastest_cells": [-20.9, -11.7]}}, "by_cell": {"cell 1": {"search": "6 paths that a learned potential proposed, 230 pulls and 14 bands met 100 sites and 32 converged saddles, in 11,338 force calls, of which the last 4,625 gained little or nothing.", "barrier_eV": {"r²SCAN": 3.3, "r²SCAN+rVV10": 3.28, "PBEsol": 3.06, "HSE06": 3.29, "DD-PBE0": 3.32, "r²SCAN in VASP 6.6.1": 3.3}, "r²SCAN": {"lowest_site": {"film's_bonds_changed": {"broken": {"Ca–O": 5, "Mg–O": 1}, "made": {"Ca–O": 4, "Mg–O": 1}}, "neighbours_Å": "O 2.67, O 2.68, O 2.68, O 2.77, O 2.87, O 2.95, O 3.07", "guest's_Bader_charge_e": 1.67, "cell's_moment_μB": 0, "film's_strain_energy_eV": 3.06, "atoms_within_3.6_Å_of_the_guest_xyz": "O -1.66 -0.50 -2.02; O -1.80 1.94 -0.39; O 1.69 0.38 -2.05; O 2.20 -0.98 1.38; O 1.12 -2.47 -0.92; O 0.82 2.65 -1.00; O -2.21 -1.61 1.40; Si 1.74 1.96 -2.11; Mg 1.66 -2.90 0.84; O 3.21 1.28 0.55; O -0.96 -0.40 3.40"}, "highest_top": {"distance_from_the_lowest_site_Å": 3.6, "film's_bonds_changed_since_then": {"broken": {"Ca–O": 8, "Mg–O": 3}, "made": {"Ca–O": 7, "Mg–O": 2}}, "neighbours_Å": "O 2.64, O 2.64, O 2.72, O 2.77, O 2.83, O 2.86, O 2.88, O 3.01, Ca 3.13", "guest's_Bader_charge_e": 1.62, "cell's_moment_μB": 0, "film's_strain_energy_eV": 4.11, "atoms_within_3.6_Å_of_the_guest_xyz": "O -0.35 0.84 -2.47; O 0.52 -2.06 1.56; O 1.71 -1.91 -0.90; O -1.69 -2.19 -0.09; O -2.44 1.43 0.05; O -0.35 1.00 2.65; O 2.84 -0.10 0.43; O 0.55 2.82 -0.89; Ca -0.70 2.91 0.89; Si 1.52 -2.86 0.50; Si 3.04 -0.86 -0.96; Si 0.22 2.35 -2.38; Mg 0.40 -0.97 3.19; O 2.84 0.19 -2.20"}, "hops": [{"top_eV": 3.3, "neighbours_at_the_top_Å": "O 2.64, O 2.64, O 2.72, O 2.77, O 2.83, O 2.86, O 2.88, O 3.01, Ca 3.13", "next_site_eV": 0.28, "neighbours_there_Å": "O 2.60, O 2.63, O 2.66, O 2.73, O 2.78, O 2.87, O 3.02, O 3.04", "guest_moves_Å": 3.5, "film's_largest_move_Å": 4.3, "lesser_sites_passed": 6}, {"top_eV": 2.7, "neighbours_at_the_top_Å": "O 2.44, O 2.55, O 2.57, O 2.65, O 2.66, O 3.29", "next_site_eV": 1.0, "neighbours_there_Å": "O 2.57, O 2.63, O 2.66, O 2.71, O 2.87, O 2.88, O 2.93", "guest_moves_Å": 3.4, "film's_largest_move_Å": 3.5, "lesser_sites_passed": 4}, {"top_eV": 2.18, "neighbours_at_the_top_Å": "O 2.42, O 2.57, O 2.57, O 2.68, O 2.90, O 3.02, O 3.07, O 3.14", "next_site_eV": 0.79, "neighbours_there_Å": "O 2.49, O 2.62, O 2.71, O 2.78, O 2.84, O 2.85, O 2.88, O 2.93, Si 2.94", "guest_moves_Å": 2.6, "film's_largest_move_Å": 3.4, "lesser_sites_passed": 5}, {"top_eV": 2.83, "neighbours_at_the_top_Å": "O 2.40, O 2.48, O 2.50, O 2.85, O 2.99, O 3.20, O 3.30, O 3.39", "next_site_eV": 0.66, "neighbours_there_Å": "O 2.54, O 2.56, O 2.60, O 2.69, O 2.89, O 2.94, O 2.95, O 3.09", "guest_moves_Å": 4.6, "film's_largest_move_Å": 2.4, "lesser_sites_passed": 2}, {"top_eV": 2.18, "neighbours_at_the_top_Å": "O 2.55, O 2.59, O 2.68, O 2.69, O 2.83, O 2.87, O 3.07, O 3.10", "next_site_eV": 0.71, "neighbours_there_Å": "O 2.55, O 2.66, O 2.67, O 2.73, O 2.75, O 2.90, O 2.93, O 3.17, O 3.37", "guest_moves_Å": 3.7, "film's_largest_move_Å": 3.9, "lesser_sites_passed": 5}, {"top_eV": 2.67, "neighbours_at_the_top_Å": "O 2.49, O 2.52, O 2.66, O 2.75, O 2.89, O 3.11, O 3.40, Ca 3.42", "next_site_eV": 1.33, "neighbours_there_Å": "O 2.53, O 2.63, O 2.70, O 2.83, O 3.02, O 3.06, O 3.15, O 3.31", "guest_moves_Å": 3.2, "film's_largest_move_Å": 3.1, "lesser_sites_passed": 1}], "film's_bonds_changed_at_the_end": {"broken": {"Ca–O": 15, "Mg–O": 1}, "made": {"Ca–O": 12, "Mg–O": 4}}, "lasting_change_in_the_film_eV": 0.74}}, "cell 2": {"search": "8 paths that a learned potential proposed, 684 pulls (45 of them drawing together atoms of the film that had lost a bond) and 23 bands met 296 sites and 76 converged saddles, in 37,876 force calls, of which the last 14,732 gained little or nothing.", "barrier_eV": {"r²SCAN": 4.53, "r²SCAN+rVV10": 4.57, "PBEsol": 4.11, "HSE06": 4.36, "DD-PBE0": 4.33}, "r²SCAN": {"lowest_site": {"film's_bonds_changed": {"broken": {"Ca–O": 13, "Mg–O": 4, "Si–O": 1}, "made": {"Ca–O": 15, "Mg–O": 6}}, "neighbours_Å": "O 2.59, O 2.66, O 2.72, O 2.73, O 2.75, O 2.89, O 2.91, O 3.23, O 3.25", "guest's_Bader_charge_e": 1.66, "cell's_moment_μB": 0, "film's_strain_energy_eV": 2.31, "atoms_within_3.6_Å_of_the_guest_xyz": "O 1.37 -1.88 -1.14; O 2.28 1.36 0.00; O -2.51 0.31 1.00; O -0.34 -1.54 2.23; O 0.34 1.37 2.36; O -1.55 -0.90 -2.27; O 0.29 2.85 -0.51; O -1.92 1.59 -2.06; O 0.39 0.70 -3.15; Si -1.19 0.50 -3.00; Mg -2.29 -1.06 2.38; Si 1.91 2.79 -0.77; O -1.70 2.81 1.15; O 0.24 -3.53 0.58"}, "highest_top": {"distance_from_the_lowest_site_Å": 2.5, "film's_bonds_changed_since_then": {"broken": {"Ca–O": 4, "Mg–O": 2}, "made": {"Ca–O": 2, "Mg–O": 1}}, "neighbours_Å": "O 2.33, O 2.52, O 2.60, O 2.70, O 2.78, O 2.80, O 3.29", "guest's_Bader_charge_e": 1.59, "cell's_moment_μB": 0, "film's_strain_energy_eV": 4.69, "atoms_within_3.6_Å_of_the_guest_xyz": "O -0.39 -2.27 0.34; O -1.53 1.45 -1.39; O 1.03 1.33 1.98; O 2.52 -0.71 0.64; O -2.63 -0.76 -0.49; O 0.82 2.65 -0.37; Ca -1.30 -2.13 -1.74; Si 0.51 2.74 1.21; Si 2.55 0.56 1.79; Si -2.89 0.68 -1.16; Mg -0.02 2.22 -2.29; O -1.07 2.65 1.60; O 1.54 1.16 -2.66"}, "hops": [{"top_eV": 4.53, "neighbours_at_the_top_Å": "O 2.33, O 2.52, O 2.60, O 2.70, O 2.78, O 2.80, O 3.29", "next_site_eV": 3.49, "neighbours_there_Å": "O 2.61, O 2.65, O 2.68, O 2.70, O 2.71, O 2.83, O 2.89, Ca 2.96, O 3.00", "guest_moves_Å": 3.5, "film's_largest_move_Å": 1.8, "lesser_sites_passed": 1}, {"top_eV": 3.89, "top_is": "the highest point of a pull or a band, as no saddle converged", "neighbours_at_the_top_Å": "O 2.42, O 2.61, O 2.65, O 2.65, O 2.88, O 3.18, O 3.21, O 3.27", "next_site_eV": 2.46, "neighbours_there_Å": "O 2.50, O 2.59, O 2.62, O 2.66, O 2.94, O 2.97, O 3.03", "guest_moves_Å": 2.9, "film's_largest_move_Å": 2.5, "lesser_sites_passed": 3}, {"top_eV": 4.19, "neighbours_at_the_top_Å": "O 2.39, O 2.43, O 2.57, O 2.76, O 3.00, O 3.03", "next_site_eV": 1.19, "neighbours_there_Å": "O 2.48, O 2.65, O 2.66, O 2.67, O 2.83, O 2.84, O 3.10, O 3.15", "guest_moves_Å": 4.4, "film's_largest_move_Å": 2.8, "lesser_sites_passed": 1}, {"top_eV": 2.21, "neighbours_at_the_top_Å": "O 2.47, O 2.56, O 2.65, O 2.67, O 2.76, O 2.97, O 2.98, O 3.02", "next_site_eV": 1.14, "neighbours_there_Å": "O 2.45, O 2.55, O 2.58, O 2.80, O 2.82, O 3.00, O 3.31, O 3.40", "guest_moves_Å": 0.5, "film's_largest_move_Å": 1.9, "lesser_sites_passed": 1}, {"top_eV": 1.56, "neighbours_at_the_top_Å": "O 2.45, O 2.55, O 2.60, O 2.78, O 2.78, O 3.06, O 3.27, O 3.41", "next_site_eV": 0.64, "neighbours_there_Å": "O 2.48, O 2.58, O 2.65, O 2.77, O 2.77, O 2.79, O 3.16, O 3.30", "guest_moves_Å": 0.1, "film's_largest_move_Å": 0.9}, {"top_eV": 3.45, "neighbours_at_the_top_Å": "O 2.36, O 2.57, O 2.59, O 2.78, O 2.83, Ca 3.11, O 3.20, O 3.27", "next_site_eV": 3.27, "neighbours_there_Å": "O 2.44, O 2.52, O 2.65, O 2.73, O 2.87, O 2.90, O 2.97, O 2.99, Ca 3.18", "guest_moves_Å": 2.9, "film's_largest_move_Å": 2.5, "lesser_sites_passed": 1}], "film's_bonds_changed_at_the_end": {"broken": {"Ca–O": 8, "Mg–O": 2}, "made": {"Ca–O": 10, "Mg–O": 2}}, "lasting_change_in_the_film_eV": -0.24}}}, "doubts": ["Some of these results are doubtful; see the notes after them."], "notes_on_the_results": {"doubts": ["In cell 1 the guest leaves the film damaged, so a lower way probably exists, which may be a collective one.", "In the single step over the highest top in cell 1, one of the film's atoms moves 4.2 Å, and the guest only 0.5 Å. That may be what frees the guest, or a lower chain may avoid it."]}, "run_times": ["further relaxations at one charge, in r²SCAN at the searches' cutoff, in our DFT code, 2 runs (111 atoms): 55 to 59 s each on one H100.", "a stretch of the search for hops, in r²SCAN at the searches' cutoff, in our DFT code, 5 runs (111 atoms): 368 to 2,668 s each on one H100.", "searches for saddles and their ends with a learned potential, and not DFT, 4 runs (111 atoms): 199 to 609 s each on one shared H100.", "saddles from proposed paths, in r²SCAN at the searches' cutoff, in our DFT code, 2 runs (111 atoms): 105 to 132 s each on one H100.", "single points in r²SCAN, with the search for lower states, in our DFT code, 8 runs (110 to 111 atoms): 100 to 400 s each on 8 vCPUs (AMD EPYC 9755).", "single points in r²SCAN, then r²SCAN+rVV10, then PBEsol, with the search for lower states, in our DFT code, 4 runs (111 atoms): 86 to 106 s each on 8 vCPUs (AMD EPYC 9755).", "single points in HSE06, then DD-PBE0, with the search for lower states, in our DFT code, 4 runs (111 atoms): 15 to 26 s each on one H100.", "relaxations of the film with the guest taken out, in r²SCAN at the searches' cutoff, in our DFT code, 2 runs (110 atoms): 557 to 587 s each on 4 vCPUs (AMD EPYC 9755)."]}